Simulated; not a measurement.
{"formula": "CdSiAs2", "space_group": "I-42d", "property": "the electronic and static permittivities, Born charges and optical vibrations at Γ", "method": {"name": "the dielectric response, starting from the crystal as relaxed in r²SCANh", "program": "our DFT code", "run_in": "r²SCANh", "by_quantity": ["birefringence: r²SCANh, of the electrons alone, at long wavelengths; in size", "refractive index: r²SCANh, of the electrons alone, at long wavelengths"], "in_general": "Perturbation theory gives the electronic permittivity and, except in most magnets, the Born charges. Where it can't take the ground state's functional, another stands in. Harmonic vibrations give the ions' part. Against measurements, r²SCAN's electronic permittivity was typically 5% off (HSE06's 2%), at worst 31% high or 66% low, and the top frequency 3%. Across 120 crystals, r²SCAN's static permittivity was typically 4% off below 20, and 21% above. Our DFT code gives the electrons' response and force constants. A repeat uses VASP. Our own scripts take slopes where runs give only forces or Berry phases, impose symmetry and sum rules, find the modes, and apply Gonze and Lee's formulas.", "caveats": ["Our DFT code calculated the response to a field and the vibrations at Γ by perturbation theory in r²SCANh, for the relaxed crystal. The force constants come from a coarser k-mesh than usual, and are corrected by the change that r²SCAN shows between the two. The field's k-mesh was a little too coarse. So the response is corrected by two thirds of the change that r²SCAN shows from that mesh to a converged one, since HSE06's electronic permittivity changed by about that share in our tests.", "Those differ slightly, which adds to the error of any difference between the runs, and can by itself fail a check."]}, "structure": {"cell": {"a": 5.905, "c": 10.912}, "sites": [["Cd", "4a", 0, 0, 0], ["Si", "4b", 0, 0, 0.5], ["As", "8d", 0.2908, 0.25, 0.125]], "relaxed_in": "r²SCANh", "starting_structure": "a calculated one from the Materials Project"}, "values": {"electronic_permittivity": 10.51, "static_permittivity": 12.9, "refractive_index": 3.243, "birefringence": 0.02, "lowest_optical_vibration_at_Γ_in_cm⁻¹": 53, "highest_vibration_at_Γ_without_the_longitudinal_shift_in_cm⁻¹": 394, "highest_vibration_at_Γ_with_the_longitudinal_shift_in_cm⁻¹": 409}, "notes_on_the_results": {"notes": ["Our DFT code calculated the response to a field and the vibrations at Γ by perturbation theory in r²SCANh, for the relaxed crystal. The force constants come from a coarser k-mesh than usual, and are corrected by the change that r²SCAN shows between the two. The field's k-mesh was a little too coarse. So the response is corrected by two thirds of the change that r²SCAN shows from that mesh to a converged one, since HSE06's electronic permittivity changed by about that share in our tests. Uncorrected, its mean is 10.39.", "Electronic permittivity ε∞, with the ions held: 10.56 in the plane of a and b and 10.43 along c, with a mean of 10.51. Well below the gap and above the vibrations, the mean gives a refractive index of 3.243, and the birefringence is 0.020, with the lower index for a field along c.", "Born charges in e, as means over directions: Cd +2.16 (principal values +1.78, +2.34 and +2.34), Si +2.02, As −2.09 (principal values −2.29, −2.13 and −1.85).", "Static permittivity, with the ions free and the cell held: 13.1 in the plane of a and b and 12.5 along c, with a mean of 12.9. Of the 2.37 that the ions add to the mean, 0.52 comes from the vibration at 394 cm⁻¹ (kinetic energy 80% Si and 20% As), 0.50 from that at 118 cm⁻¹ (50% As, 34% Cd and 16% Si) and 0.41 from that at 182 cm⁻¹ (59% As and 31% Cd). The lowest vibration that adds 0.1 or more is at 86 cm⁻¹ (43% Cd, 39% As and 18% Si), and adds 0.14. The polar vibrations' mean frequency, weighted by what each adds and taken over inverse squares, is 166 cm⁻¹. That leaves out those under 86 cm⁻¹, which together add only 0.07.", "Optical vibrations at Γ, without the longitudinal shift, in cm⁻¹: 53* (×2), 79, 86*, 118* (×2), 182* (×2), 186, 195* (×2), 198, 203*, 217, 226, 375* (×2), 375*, 388, 394* (×2). Those marked * are infrared-active. The lowest one's kinetic energy is 65% Cd and 33% As, and the highest one's 80% Si and 20% As. With the field that a long polar wave brings, the highest frequency in any direction is 409 cm⁻¹."]}, "run_times": {"this_calculation": ["Our DFT code, r²SCANh DFPT Γ-point phonons with their ground state (8 atoms, 32 k-points): 15 min on 16 vCPUs (Intel Xeon).", "Our DFT code, r²SCAN DFPT Γ-point phonons with their ground state (8 atoms, 32 k-points): 27 s on 4 vCPUs (AMD EPYC).", "Our DFT code, r²SCAN DFPT Γ-point phonons with their ground state (8 atoms, 147 k-points): 26 s on 16 vCPUs (Intel Xeon).", "Our DFT code, r²SCANh single point (8 atoms, 75 k-points): 32 s on 16 vCPUs (Intel Xeon).", "Our DFT code, r²SCANh DFPT permittivity and Born charges with their ground state, 2 runs (8 atoms): 3.1 min (75 k-points) and 13 min (6×6×6 k-mesh) on 32 vCPUs.", "Our DFT code, r²SCAN DFPT permittivity and Born charges with their ground state (8 atoms, 75 k-points): 3.2 min on 4 vCPUs (AMD EPYC).", "Our DFT code, r²SCAN DFPT permittivity and Born charges with their ground state (8 atoms, 6×6×6 k-mesh): 93 s on 16 vCPUs (AMD EPYC).", "Our DFT code, r²SCAN DFPT permittivity and Born charges with their ground state (8 atoms, 147 k-points, further k-points of its own for the field's response): 26 s on 16 vCPUs (Intel Xeon).", "Together these used 14 vCPU-hours."]}}